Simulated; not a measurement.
{"formula": "Co4NiAl5", "space_group": "P4/mmm", "property": "altermagnetism and spin splitting", "method": {"name": "r²SCAN", "program": "dft", "known_error": "Its classing of a given order agreed with a second analysis for all 137 antiferromagnets in our tests, so it is as sure as the calculated order and structure."}, "notes": ["The remaining notes are on the crystal's structure and ground state.", "r²SCAN puts the magnetic metals Cr, Fe and Co too low in energy beside many of their compounds, so one that has been made can seem unstable, most of all where that element is among its competing phases.", "r²SCAN can give a metal moments that are too large, or that the real one lacks, and can choose the wrong order."], "caution": "The crystal's structure or ground state is in some doubt; see the notes after the results.", "structure": {"cell": {"a": 2.841, "c": 14.212}, "sites": [["Co", "2g", 0, 0, 0.1998], ["Co", "2g", 0, 0, 0.4002], ["Ni", "1a", 0, 0, 0], ["Al", "1d", 0.5, 0.5, 0.5], ["Al", "2h", 0.5, 0.5, 0.1021], ["Al", "2h", 0.5, 0.5, 0.3009]], "relaxed_in": "r²SCAN", "starting_structure": "a calculated one from the Alexandria database"}, "values": {"is_altermagnet": false, "largest_spin_moment_within_a_sphere_μB": 0.72}, "ground_state": {"method": "r²SCAN", "program": "dft", "energy_above_hull_meV_per_atom": 4, "magnetic_order": "antiferromagnetic"}, "notes_on_the_results": {"notes": ["In the calculated order, spins are opposed in 2/5 of the Co2–Co2 pairs at 2.84 Å and in half of the Co1–Co1 pairs at 2.84 Å. An element's sites are numbered as they come in the structure. The real crystal's pattern can be another.", "It isn't an altermagnet, since a translation takes one spin's atoms to the other's, which makes the two spins' bands the same at every k-point. None of the orders that were searched is one.", "The remaining notes are on the crystal's structure and ground state.", "In its magnetic order, a distortion strains the crystal by up to 1.1%, which is averaged out in the structure that is given."]}}